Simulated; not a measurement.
{"formula": "Ba2BiFeS5", "space_group": "Pnma", "property": "altermagnetism and spin splitting", "method": {"name": "r²SCAN+rVV10", "program": "dft", "known_error": "Its classing of a given order agreed with a second analysis for all 137 antiferromagnets in our tests, so it is as sure as the calculated order and structure."}, "notes": ["These values belong to the calculated collinear order, which may well not be the real one, and another order would have others.", "The values leave out spin–orbit coupling.", "The remaining notes are on the crystal's structure and ground state.", "Without a U, the gap in r²SCAN+rVV10 of a compound with moments on an open d shell can be several times too narrow.", "r²SCAN+rVV10 can choose the wrong magnetic order, or give one to a crystal that really has none."], "values": {"is_altermagnet": false, "largest_spin_moment_within_a_sphere_μB": 3.47, "best_other_order_less_best_altermagnet_meV_per_magnetic_atom": -12}, "measured": ["Measured: ordered moment 3.78 μB (for Fe, at a low temperature, by neutron diffraction, on a powder)."], "structure": {"cell": {"a": 12.099, "b": 8.896, "c": 8.831}, "sites": [["Ba", "8d", 0.1773, 0.0098, 0.1138], ["Bi", "4c", 0.4855, 0.25, 0.9625], ["Fe", "4c", 0.4048, 0.25, 0.3265], ["S", "4c", 0.0043, 0.25, 0.9651], ["S", "4c", 0.2243, 0.25, 0.3819], ["S", "4c", 0.2857, 0.25, 0.8695], ["S", "8d", 0.0549, 0.5466, 0.6809]], "relaxed_in": "r²SCAN+rVV10", "starting_structure": "a measured one from the Crystallography Open Database"}, "ground_state": {"method": "r²SCAN+rVV10", "program": "dft", "energy_above_hull_meV_per_atom": 0, "magnetic_order": "antiferromagnetic"}, "notes_on_the_results": {"notes": ["In the calculated order, spins are opposed in all of the Fe–Fe pairs at 5.87 Å and in half at 6.20 Å. The real crystal's pattern can be another.", "It isn't an altermagnet, since a translation takes one spin's atoms to the other's, which makes the two spins' bands the same at every k-point. Of the orders that were searched, the best altermagnet lies 12 meV per Fe higher. That compares the best order of each sort on the structure and k-points of the search's rougher runs, and so leaves out what each gains by relaxing."]}}